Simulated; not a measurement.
{"formula": "MgPt4Cu3", "space_group": "Pmma", "property": "orbital make-up of the electronic states", "method": {"name": "r²SCAN, with Löwdin's projections of the states", "program": "our DFT code", "known_error": "In our tests on 61 crystals, our DFT code and VASP agreed within 0.05 eV on a centre and 1 point on a share nine times in ten, but another choice of orbitals often changes a share by 10 to 60% of itself, and typically moves a centre by 0.1 eV, or by 0.3 for an early metal's d and 0.7 for a metal's p."}, "notes": ["Our DFT code projects the states on free atoms' orbitals, made orthogonal by Löwdin's method, and our own script averages over energy, so counts and shares are approximate.", "A shell's centre is the mean energy of the middle 80% of its filled states, over all its element's atoms, and its marks are the means around their 10% and 90% points. Its count includes its share of the bonds, so a formally empty shell has one too.", "Energies are from the Fermi level, and states are counted down to −12 eV. A shell may have gaps between its marks, so its centre is a mean and needn't be a level. Weight in a distant band can pull a mark far out, and the centre too.", "Densities of states are of both spins, and are converged to about 5%, except beside narrow peaks and in dips. Those at the Fermi level are averaged over about 0.1 eV, so beside a steep edge they take in its tail.", "The rest of the states lies in shells that aren't named, such as most elements' outer s, or in no orbital, as between the atoms. Most metals' empty p shells aren't projected on, so their neighbours' counts and shares take in part of that weight.", "These states are calculated without spin–orbit coupling, which would split Pt 5d."], "structure": {"cell": {"a": 8.734, "b": 5.701, "c": 4.466}, "sites": [["Mg", "2a", 0, 0, 0], ["Pt", "4h", 0, 0.2534, 0.5], ["Pt", "4k", 0.25, 0.2568, 0.1035], ["Cu", "2b", 0, 0.5, 0], ["Cu", "2e", 0.25, 0, 0.5963], ["Cu", "2f", 0.25, 0.5, 0.6105]], "relaxed_in": "r²SCAN", "starting_structure": "a calculated one from the Alexandria database"}, "values": {"filled_shells": {"Pt 5d": {"electrons_per_atom": 9.2, "centre_eV": -3.04, "lower_mark_eV": -5.2, "upper_mark_eV": -0.7}, "Cu 3d": {"electrons_per_atom": 9.7, "centre_eV": -2.35, "lower_mark_eV": -4.3, "upper_mark_eV": -1.0}}, "states_at_the_fermi_level_per_eV_per_atom": 0.41, "mean_states_per_eV_per_atom_in_ranges_from_the_fermi_level": {"−1.5 to 0 eV": 1.37, "−0.3 to 0 eV": 0.53, "0 to 0.3 eV": 0.4, "0 to 1.5 eV": 0.29}, "shares_at_the_fermi_level_percent": {"Pt 5d": 55, "Cu 3d": 18, "the rest": 26}, "states_at_the_fermi_level_per_eV_per_atom_of_its_element": {"Pt 5d": 0.46, "Cu 3d": 0.2}}, "ground_state": {"method": "r²SCAN", "program": "our DFT code", "energy_above_hull_meV_per_atom": 56, "magnetic_order": "none"}, "notes_on_the_results": {"notes": ["Within 1.5 eV of the Fermi level the density of states, per eV and atom and averaged over about 0.1 eV, is highest (2.52) at the lower end of that range. Within 1.5 eV of the Fermi level it is lowest (0.24) at +1.40 eV."]}, "run_times": {"this_property": ["Our DFT code, r²SCAN single point with density of states (16 atoms, 192 k-points, 1,440-point k-mesh for the density of states): 96 s on 16 vCPUs (Intel Xeon)."]}}